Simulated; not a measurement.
{"formula": "B2S2O9", "space_group": "C2", "property": "Seebeck coefficient against doping and temperature", "of": {"carriers": "electrons"}, "method": {"name": "Boltzmann equation at a constant relaxation time, on HSE06's bands with spin–orbit coupling, as our own script fitted them to its levels and r²SCAN's", "program": "The DFT code and BoltzTraP2 26.3.1", "known_error": "In our only tests with gaps over 1 eV in r²SCAN, on three oxides and TiCoSb, whose gaps reach 2.2 eV, it fell short of all 14 measured coefficients, typically by a third."}, "notes": ["BoltzTraP2 interpolated the bands from 182 k-points that symmetry leaves distinct, and misses further points near the edges by about 1 meV.", "Each mass is that of one parabolic band with as many electrons and the same conductivity or Seebeck coefficient.", "The values without an axis are for grains of all orientations side by side. In so low a symmetry the axes are the conductivity's principal ones, which are found anew at each doping and temperature.", "While one sign of carrier conducts, the coefficient depends on how the relaxation time changes with energy, and not on its length. The second set of values has scattering in proportion to the density of states, which in doped crystals missed measurements by more, nearly always falling short, and sometimes had the wrong sign.", "The highest power factor is sought among the dopings of 10¹⁷ to 10²¹ per cm³ that give the coefficient the carriers' own sign, and leave the Fermi level within 0.5 eV of the gap.", "Doping only moves the Fermi level in the static crystal's bands, which is crude at 10²¹ per cm³. Phonon drag and polarons are left out, and whether the crystal can be so doped or so heated isn't calculated.", "The remaining notes are on the crystal's structure and ground state.", "The gap in r²SCAN+rVV10 is typically 20 to 30% too narrow, by our tests."], "structure": {"cell": {"a": 7.769, "b": 4.151, "c": 8.459, "beta": 95.16}, "sites": [["B", "4c", 0.0019, 0, 0.8536], ["S", "4c", 0.1679, 0.4986, 0.7291], ["O", "2a", 0, 0.8552, 0], ["O", "4c", 0.0361, 0.7659, 0.7253], ["O", "4c", 0.1321, 0.2671, 0.8615], ["O", "4c", 0.166, 0.1614, 0.208], ["O", "4c", 0.1685, 0.3501, 0.5798]], "relaxed_in": "r²SCAN+rVV10", "starting_structure": "a calculated one from the Materials Project"}, "values": {"net_doping_per_cm3": [1e+18, 1e+19, 1e+20, 1e+21], "seebeck_coefficient_microvolt_per_K": {"300 K": [-433, -240, -84, -15], "600 K": [-524, -327, -146, -32], "900 K": [-576, -378, -190, -50]}, "seebeck_coefficient_with_scattering_by_density_of_states_microvolt_per_K": {"300 K": [-383, -195, -55, 8], "600 K": [-473, -278, -104, 6], "900 K": [-523, -326, -140, 1]}, "seebeck_coefficient_by_axis_microvolt_per_K": {"best conducting": {"300 K": [-434, -242, -85, -21], "600 K": [-525, -328, -148, -40], "900 K": [-578, -381, -192, -59]}, "second": {"300 K": [-432, -239, -83, -21], "600 K": [-522, -325, -145, -40], "900 K": [-576, -378, -191, -60]}, "third": {"300 K": [-433, -240, -84, 0], "600 K": [-524, -327, -147, -7], "900 K": [-574, -376, -186, -23]}}, "conductivity_over_relaxation_time_1e18_per_ohm_m_s": {"300 K": [0.044, 0.44, 4.2, 29], "600 K": [0.042, 0.42, 4.1, 28], "900 K": [0.04, 0.4, 3.9, 26]}, "conductivity_over_relaxation_time_by_axis_1e18_per_ohm_m_s": {"best conducting": {"300 K": [0.048, 0.48, 4.7, 34], "600 K": [0.047, 0.47, 4.5, 34], "900 K": [0.045, 0.45, 4.3, 32]}, "second": {"300 K": [0.043, 0.42, 4.0, 29], "600 K": [0.041, 0.4, 3.9, 28], "900 K": [0.038, 0.38, 3.7, 27]}, "third": {"300 K": [0.041, 0.41, 3.9, 24], "600 K": [0.039, 0.39, 3.8, 22], "900 K": [0.037, 0.37, 3.6, 20]}}, "fermi_level_above_the_conduction_band_bottom_eV": {"300 K": [-0.06, 0.0, 0.12, 0.49], "600 K": [-0.19, -0.06, 0.1, 0.48], "900 K": [-0.33, -0.15, 0.06, 0.46]}, "conductivity_mass_in_electron_masses": {"300 K": [0.64, 0.64, 0.67, 0.97], "600 K": [0.67, 0.67, 0.69, 1.0], "900 K": [0.7, 0.71, 0.73, 1.1]}, "seebeck_mass_in_electron_masses": {"300 K": [0.63, 0.63, 0.63, 0.5], "600 K": [0.63, 0.63, 0.64, 0.53], "900 K": [0.63, 0.63, 0.63, 0.56]}, "highest_power_factor_over_relaxation_time_1e10_W_per_m_K2_s": {"300 K": 3.3, "600 K": 8.7, "900 K": 15}, "doping_at_that_power_factor_per_cm3": {"300 K": 4e+19, "600 K": 1e+20, "900 K": 2e+20}, "seebeck_coefficient_at_that_power_factor_microvolt_per_K": {"300 K": -130, "600 K": -139, "900 K": -151}, "gap_of_these_bands_eV": 9.09}, "ground_state": {"method": "r²SCAN+rVV10", "program": "dft", "energy_above_hull_meV_per_atom": 0, "magnetic_order": "none"}, "notes_on_the_results": {"notes": ["The bands are r²SCAN's, corrected by a fit to HSE06's own levels at 52 k-points. Near the edges the fit misses a point that is left out of it by about 3 meV, on average.", "The bands have a gap of 9.09 eV, against a gap of 7.76 eV in r²SCAN with spin–orbit coupling.", "Within 0.3 eV of their bottom, the conduction bands have minima at Γ (one valley)."]}, "run_times": {"this_property": ["r²SCAN single point, 2 runs (13 atoms): 8 s (72 k-points) and 19 s (300 k-points) on 4 vCPUs (AMD EPYC).", "r²SCAN single point with band energies (13 atoms, 72 k-points, bands at 118 k-points): 10 s on 16 vCPUs (AMD EPYC).", "r²SCAN single point with band energies, 2 runs (13 atoms, 72 k-points): 11 s (bands at 20 k-points) and 11 s (bands at 15 k-points) on 4 vCPUs (AMD EPYC).", "r²SCAN+SOC single point with band energies, 5 runs (13 atoms, 72 k-points): from 8 s (bands at 5 k-points) to 23 s (bands at 115 k-points) on 16 vCPUs (AMD EPYC), summing to 72 s.", "Gaussian-process model of a hybrid's correction to the bands, 3 runs: 1 to 3 s each on 4 vCPUs (Intel Xeon), summing to 6 s.", "HSE06+SOC single point with band energies, 2 runs (13 atoms, 50 k-points, light settings): 83 s (bands at 19 k-points) and 90 s (bands at 15 k-points) on 16 vCPUs (AMD EPYC).", "BoltzTraP2, band interpolation and Boltzmann transport (13 atoms, 20 bands, 182 irreducible k-points): 11 s on 4 vCPUs (Intel Xeon).", "BoltzTraP2, band interpolation and search for valleys (13 atoms, 20 bands, 182 irreducible k-points): 4 s on 4 vCPUs (Intel Xeon).", "Together these used 73 vCPU-minutes."]}}